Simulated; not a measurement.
{"formula": "Sr5V3O12F", "space_group": "P6_3/m", "property": "point defect", "of": {"defect": "Li on Sr's site", "site": ["Sr", "4f", "1/3", "2/3", 0.0011]}, "method": {"name": "r²SCAN supercell at one k-point, searched from several starting structures in PBEsol, corrected for its size, and set against HSE06's band edges", "program": "VASP 6.6.1, with our DFT code for the band edges and the permittivity, and pydefect 0.10.1 for the correction", "known_error": "Twenty-four acceptors' levels were 0.26 eV from measured ones on average, and mostly too deep; formation energies were 0.5 eV off for Schottky and Frenkel pairs, nearly all in halides, and a like calculation of neutral oxygen vacancies was 0.8 eV off."}, "notes": ["Charges from +1 to −1 were calculated, in a supercell of 84 atoms whose images lie 10.0 Å apart. There, at one mean-value k-point, away from Γ, VASP relaxed eleven defect structures with PBEsol, and then, with r²SCAN, the best at each charge that the defect held. A relaxation stops, often at its first step in the second functional, once it is predicted to gain under 4 meV more in the first or 8 meV in the second, and that gain is counted. One that runs out of steps may have up to 50 meV left. The size correction (after Kumagai and Oba) uses a static permittivity of 8.3 to 10.6 by axis. Of two sites it is on the one that is lowest at a charge of −1, by 0.02 eV in PBEsol. Its other charges were started only there, and on another site its levels may differ.", "Only the nearest neighbours are listed, so longer bonds may be left out.", "The remaining notes are on the crystal's structure and ground state.", "In our tests on thirteen oxides of pentavalent V, the gap in r²SCAN was from 13% narrower than the measured one to 30% wider, and more often wider."], "caution": "Some of these results are doubtful; see the notes after them.", "structure": {"cell": {"a": 10.008, "c": 7.43}, "sites": [["Sr", "4f", "1/3", "2/3", 0.0011], ["Sr", "6h", 0.0097, 0.2494, 0.25], ["V", "6h", 0.3991, 0.3678, 0.25], ["O", "6h", 0.1656, 0.6825, 0.25], ["O", "6h", 0.5297, 0.1268, 0.25], ["O", "12i", 0.0918, 0.3411, 0.5675], ["F", "2a", 0, 0, 0.25]], "relaxed_in": "r²SCAN", "starting_structure": "a calculated one from the Materials Project"}, "values": {"stable_charges": null, "transition_levels": null, "formation_energy_with_fermi_level_at_valence_band_top_eV": null, "formation_energy_with_fermi_level_in_mid_gap_eV": null}, "ground_state": {"method": "r²SCAN", "program": "our DFT code", "energy_above_hull_meV_per_atom": 0, "magnetic_order": "none"}, "notes_on_the_results": {"notes": ["The band edges are HSE06's, by our DFT code, 5.7 eV apart. Aligned by the mean electrostatic potential, HSE06's valence-band top lies 0.70 eV below r²SCAN's, and its conduction-band bottom 0.58 eV above r²SCAN's, whose gap is 4.38 eV with the supercell's settings. Unless it is said below, a deep level stays put while those edges move, so its depth changes by that edge's shift.", "The defect's levels aren't settled, since at a charge of +1 a run didn't finish or didn't settle.", "The study goes on without counting those runs of the defect, so none of the numbers below is settled. As the Fermi level rises through the gap, the defect's charge goes from 0 to −1. (0/−1) lies 1.29 eV above the valence-band top and 4.37 eV below the conduction-band bottom: its hole traps itself on a single O (one with 3 Sr and 1 V neighbours). That comes from the closed shell's own orbital, counted from the band edge, which avoids the self-interaction that spreads such a carrier. This level moves with that edge, so HSE06's shift is no part of its depth. A missing state could only deepen the acceptor level.", "At a charge of −1, it has 5 O at 2.04 to 2.66 Å, where Sr had 9 O at 2.56 to 2.97 Å (of which 4 O are now 3.28 to 4.01 Å away), and lies 0.9 Å off the site. At a charge of 0 the defect has the trapped hole. 60% of its orbital is on one O, with 30% in all on two more O nearby. The first O's bond to V, of 1.71 Å, lengthens by 0.06 Å, and its 3 bonds to Sr, of 2.46 to 3.23 Å, lengthen by between 0.09 and 0.34 Å. The O moves 0.22 Å relative to those neighbours.", "Formation energy, not settled: 0.92 eV with the Fermi level in mid-gap (2.46 eV at the valence-band top and −1.91 eV at the conduction-band bottom), under the conditions of growth that favour the defect most, with chemical potentials, counted from the elements at 0 K, of −3.23 eV for Li and −6.49 eV for Sr, in equilibrium with O₂ gas at 1000 K and 1 bar, solid SrF₂ from the Materials Project, solid Li₃VO₄ from the Materials Project and solid Sr₂V₂O₇ from the Materials Project. Where the energy is below zero, the defect would form until it had moved the Fermi level.", "At a charge of 0 the defect can capture an electron from the conduction-band bottom, which frees 4.37 eV. Its luminescence isn't settled, since its levels aren't, so these numbers are only for information. The atoms then move, by 3.5 amu^½ Å in mass-weighted distance, and give 0.93 eV to phonons, so the emission peaks at 3.44 eV. Of that relaxation, 0.35 eV is the correction for the cell's size, mostly for the ions' polarisation beyond it. The motion and its forces are only those within the cell. By the forces that set off that motion, the phonons' mean energy is 63 meV, and so the Huang–Rhys factor is 15. That makes the band 0.57 eV wide at half its height in the cold, and 0.62 eV at 300 K. The two states' parabolas cross 3.2 eV up, which is the classical barrier to capture without light. Any error in HSE06's gap passes into these energies.", "At a charge of +1 at least one starting structure didn't settle, or rearranged the whole cell, and is left out."]}, "run_times": {"this_property": ["Our DFT code, r²SCAN single point (42 atoms, 3×3×3 k-mesh): 19 s on 4 vCPUs (AMD EPYC).", "Our DFT code, HSE06 single point with band energies (42 atoms, 12 k-points, bands at 6 k-points): 4.7 min on 16 vCPUs (AMD EPYC).", "Our DFT code, r²SCAN single point with band energies (42 atoms, 36 k-points, bands at 4 k-points): 13 s on 16 vCPUs (AMD EPYC).", "Our DFT code, r²SCAN DFPT Γ-point phonons, permittivity and Born charges with their ground state (42 atoms, 3×3×3 k-mesh, further k-points of its own for the field's response): 3.0 min on 16 vCPUs (AMD EPYC).", "pydefect, finite-size charge corrections, 25 runs: 2 to 6 s each on 4 vCPUs, summing to 82 s.", "Its runs, timed or not, include those on the perfect crystal, and any on an element, but not those behind its hull of competing phases."]}}